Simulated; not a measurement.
{"formula": "InGa7As8", "space_group": "F-43m", "property": "point defect", "of": {"defect": "C on As's site", "site": ["As", "16e", 0.1298, 0.1298, 0.1298]}, "method": {"name": "r²SCAN supercell at one k-point, searched from several starting structures in PBEsol, corrected for its size, and set against HSE06's band edges", "program": "VASP 6.6.1, with our DFT code for the band edges and the permittivity, and pydefect 0.10.1 for the correction", "known_error": "Twenty-four acceptors' levels were 0.26 eV from measured ones on average, and mostly too deep; formation energies were 0.5 eV off for Schottky and Frenkel pairs, nearly all in halides, and a like calculation of neutral oxygen vacancies was 0.8 eV off."}, "notes": ["Only the nearest neighbours are listed, so longer bonds may be left out."], "values": {"host_band_gap_eV": 1.05, "stable_charges": [0, -1], "transition_levels": [{"charges": "0/-1", "above_valence_band_eV": 0.03, "below_conduction_band_eV": 1.02, "kind": "shallow acceptor"}], "formation_energy_with_fermi_level_at_valence_band_top_eV": {"0": 2.18, "-1": 2.21}, "formation_energy_with_fermi_level_in_mid_gap_eV": 1.69, "growth_for_these_energies": {"favours_the_defect": "most", "chemical_potentials_from_elements_at_0_K_eV": {"C": 0.0, "As": -0.78}, "in_equilibrium_with": ["the phases into which the crystal would decompose, in its place", "elemental C", "elemental In", "solid GaAs from the Materials Project"]}}, "structure": {"cell": {"a": 11.448}, "sites": [["In", "4a", 0, 0, 0], ["Ga", "4b", 0.5, 0.5, 0.5], ["Ga", "24g", 0.0001, 0.25, 0.25], ["As", "16e", 0.1298, 0.1298, 0.1298], ["As", "16e", 0.625, 0.625, 0.625]], "relaxed_in": "r²SCAN", "starting_structure": "an ordered model of a disordered alloy, made by putting other elements into a structure from the Materials Project or the Crystallography Open Database and relaxing it with the learned potential PET-OMat"}, "ground_state": {"method": "r²SCAN", "program": "our DFT code", "energy_above_hull_meV_per_atom": 14, "magnetic_order": "none"}, "notes_on_the_results": {"notes": ["Charges from +1 to −1 were calculated, in a supercell of 64 atoms whose images lie 11.4 Å apart. There, at one mean-value k-point, away from Γ, VASP relaxed nine defect structures with PBEsol, and then, with r²SCAN, the best at each charge that the defect held. A relaxation stops, often at its first step in the second functional, once it is predicted to gain under 4 meV more in the first or 8 meV in the second, and that gain is counted. One that runs out of steps may have up to 50 meV left. The size correction (after Kumagai and Oba) uses a static permittivity of 14.1. Of two sites it is on the one that is lowest at a charge of −1, by 0.32 eV in PBEsol. Its other charges were started only there, and on another site its levels may differ.", "Aligned by the mean electrostatic potential, HSE06's valence-band top lies 0.16 eV below r²SCAN's, and its conduction-band bottom 0.23 eV above r²SCAN's, whose gap is 0.66 eV with the supercell's settings. Unless it is said below, a deep level stays put while those edges move, so its depth changes by that edge's shift.", "The level (0/−1) is shallow: no deeper state of its hole was found by a search that began in PBEsol, and a hydrogen-like model with a calculated band mass of 0.44 free-electron masses binds it by roughly 0.03 eV.", "At a charge of −1, it has 3 Ga at 2.04 Å and 1 In at 2.22 Å, where As had 3 Ga at 2.45 Å and 1 In at 2.57 Å.", "These energies put the crystal 14 meV per atom above its competing phases of other formulas, which is within the functional's error, so it is taken as level with them, which narrows the chemical potentials' range or fixes them.", "The remaining notes are on the crystal's structure and ground state.", "At its size, the gap in r²SCAN is typically 20 to 40% too narrow, by our tests, and can be under half the real one."]}, "run_times": {"this_property": ["Our DFT code, r²SCAN single point (16 atoms, 3×3×3 k-mesh): 6 s on 4 vCPUs (AMD EPYC).", "Our DFT code, HSE06 single point (16 atoms, 4×4×4 k-mesh): 68 s on 16 vCPUs (AMD EPYC).", "Our DFT code, r²SCAN single point with band energies (16 atoms, 4×4×4 k-mesh, bands at 4 k-points): 10 s on 4 vCPUs (AMD EPYC).", "Our DFT code, r²SCAN DFPT Γ-point phonons, permittivity and Born charges with their ground state (16 atoms, 5×5×5 k-mesh, 5×5×5 k-mesh for the density and further k-points of its own for the field's response): 1.9 min on 16 vCPUs (AMD EPYC).", "pydefect, finite-size charge corrections, 9 runs: 2 to 3 s each on 4 vCPUs, summing to 21 s.", "Its runs, timed or not, include those on the perfect crystal, and any on an element, but not those behind its hull of competing phases."]}}